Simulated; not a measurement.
{"formula": "CsCaF3", "space_group": "Pm-3m", "property": "point defect", "of": {"defect": "S on F's site"}, "method": {"name": "HSE06 supercell at one k-point, with the atoms held where r²SCAN left them after a search in PBEsol, and corrected for its size", "program": "VASP 6.6.1, with our DFT code for the band gap and the permittivities, and pydefect 0.10.1 for the correction"}, "notes": ["The remaining notes are on the crystal's structure and ground state.", "The gap of a halide in r²SCAN is typically 25 to 35% too narrow, by our tests."], "caution": "Some of these results are doubtful; see the notes after them.", "values": {"host_band_gap_eV": 9.24, "stable_charges": [3, 2, 1, 0, -1], "further_charges_may_be_stable": true, "transition_levels": [{"charges": "+3/+2", "above_valence_band_eV": 2.1, "below_conduction_band_eV": 7.14}, {"charges": "+2/+1", "above_valence_band_eV": 2.47, "below_conduction_band_eV": 6.77}, {"charges": "+1/0", "above_valence_band_eV": 3.48, "below_conduction_band_eV": 5.76}, {"charges": "0/-1", "above_valence_band_eV": 4.99, "below_conduction_band_eV": 4.25}]}, "structure": {"cell": {"a": 4.517}, "sites": [["Cs", "1a", 0, 0, 0], ["Ca", "1b", 0.5, 0.5, 0.5], ["F", "3c", 0, 0.5, 0.5]], "relaxed_in": "r²SCAN", "starting_structure": "a calculated one from the Materials Project"}, "ground_state": {"method": "r²SCAN", "program": "our DFT code", "energy_above_hull_meV_per_atom": 0, "magnetic_order": "none"}, "notes_on_the_results": {"notes": ["Charges from +3 to −1 were calculated, in a supercell of 50 atoms whose images lie 10.1 Å apart. There, at one mean-value k-point, away from Γ, VASP relaxed 17 defect structures with PBEsol, and then, with r²SCAN, the best at each charge that the defect held. A relaxation stops, often at its first step in the second functional, once it is predicted to gain under 4 meV more in the first or 8 meV in the second, and that gain is counted. One that runs out of steps may have up to 50 meV left. The size correction (after Kumagai and Oba) uses a static permittivity of 8.1.", "VASP then ran HSE06 on five of the defect's structures and on the perfect cell, with the atoms held. Those are the states that were stable in r²SCAN or might become so, and the hybrid hasn't tested any other charge. The valence-band top is the perfect cell's highest level, moved by r²SCAN's step from its k-point to the true top, and the gap of 9.2 eV is HSE06's by our DFT code.", "As the Fermi level rises through the gap, the defect's charge goes from +3 to +2, then +1, then 0, then −1. (+3/+2) lies 2.10 eV above the valence-band top and 7.14 eV below the conduction-band bottom. (+2/+1) lies 2.47 eV above the valence-band top and 6.77 eV below the conduction-band bottom. (+1/0) lies 3.48 eV above the valence-band top and 5.76 eV below the conduction-band bottom. (0/−1) lies 4.99 eV above the valence-band top and 4.25 eV below the conduction-band bottom.", "Counting from the valence-band top, the study from r²SCAN's energies, in the same gap, has (+3/+2) at 1.80 eV; (+2/+1) at 2.49 eV; (+1/0) at 3.25 eV; (0/−1) at 4.98 eV.", "At a charge of −1, it has 2 Ca at 2.52 Å and 4 Cs at 3.28 Å, where F had 2 Ca at 2.26 Å and 4 Cs at 3.19 Å. At a charge of 0, with one unpaired electron and 88% of the atoms' spin on one S, it has 2 Ca at 2.60 Å and 4 Cs at 3.30 to 3.35 Å, where F had 2 Ca at 2.26 Å and 4 Cs at 3.19 Å. At a charge of +1, it has 1 F at 1.78 Å and 2 Cs at 3.35 Å, where F had 2 Ca at 2.26 Å and 4 Cs at 3.19 Å (of which 2 Cs are now 3.41 Å away and 2 Ca are now 2.66 to 2.70 Å away), and one F atom has moved 1.5 Å towards the defect's site. At a charge of +2, with one unpaired electron and 81% of the atoms' spin on one S, it has 2 F at 1.79 to 1.95 Å and 2 Cs at 3.31 Å, where F had 2 Ca at 2.26 Å and 4 Cs at 3.19 Å (of which 2 Cs are now 3.62 Å away and 2 Ca are now 2.69 to 2.87 Å away), and lies 0.3 Å off the site, and one F atom has moved 1.7 Å towards the defect's site. At a charge of +3, it has 3 F at 1.66 to 1.93 Å and 2 Cs at 3.00 to 3.22 Å, where F had 2 Ca at 2.26 Å and 4 Cs at 3.19 Å (of which 2 Cs are now 4.10 to 4.31 Å away and 2 Ca are now 2.68 to 3.57 Å away), and lies 1.2 Å off the site, and one F atom has moved 2.4 Å towards the defect's site.", "No charge more positive than +3 was calculated, though it may reach one, so a level may be missing. Only the nearest neighbours are listed, so longer bonds may be left out.", "HSE06 often makes so wide a gap too narrow, by a few tenths of an eV or, in the widest, by over 2 eV, so levels may lie further from one edge or both than is given, and one just inside the true gap may be missed."], "on_the_method": {"known_error": "Only two deep acceptors' levels were checked, which were 0.06 and 0.13 eV deeper than measured."}}, "run_times": {"this_property": ["Our DFT code, r²SCAN single point (5 atoms, 5×5×5 k-mesh): 4 s on 4 vCPUs (Intel Xeon).", "Our DFT code, HSE06 single point with band energies (5 atoms, 54 k-points, bands at 1 k-point): 6 s on 16 vCPUs (AMD EPYC).", "Our DFT code, r²SCAN single point with band energies (5 atoms, 256 k-points, bands at 4 k-points): 5 s on 4 vCPUs (Intel Xeon).", "Our DFT code, r²SCAN DFPT Γ-point phonons, permittivity and Born charges with their ground state (5 atoms, 5×5×5 k-mesh, further k-points of its own for the field's response): 15 s on 4 vCPUs (AMD EPYC).", "pydefect, finite-size charge corrections, 22 runs: 1 to 3 s each on 4 vCPUs, summing to 43 s.", "Its runs, timed or not, include those on the perfect crystal, and the semilocal search for the defect's structures."]}}